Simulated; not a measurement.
{"material": "Hf0.5Zr0.5O2 with Sn on 6.25% of the cation sites, as a (111) film at 0% biaxial strain", "wanted": "its permittivity, stiffness and piezoelectric constants", "series": ["Hf0.5Zr0.5O2 with 2 X on cation sites, in a cell of 32 formula units, as a (111) film at 0% strain: the element X changes", "Fluorite oxides with 2 Sn on cation sites, in a cell of 32 formula units, as a (111) film at 0% strain: the host changes", "Hf0.5Zr0.5O2 with 2 Sn on cation sites, in a cell of 32 formula units, as a (111) film: the strain changes"], "method": "Plane-wave PAW DFT in our DFT code, at 0 K, in a neutral periodic cell of 32 formula units, Hf15Zr15Sn2O64, with a smooth cutoff centred at 570 eV (510 in HSE06). Structures were searched with the learned potential PET-MAD, and relaxed on the forces of r²SCAN+rVV10. The cations are in one fixed quasi-random arrangement. The search for the tetragonal phase leans against forms in which Hf and Zr lose their eighth bond, so such a form can lie lower. The film is a bulk cell with no surfaces, whose plane is held at this strain from the same composition's stress-free polar phase (positive is tensile). It can stretch and shear out of that plane. The other phases are clamped to that plane, each in the lowest of the orientations that fit it best. One that wasn't found may last in an orientation that fits less well. Values in r²SCAN, PBEsol and LDA are each relaxed again in that functional, on its own lattice. Gaps are between the last filled and the first empty level on four k-points that include Γ, after a search for lower electronic states, and HSE06's are on the r²SCAN+rVV10 structures. Optical permittivities and Born charges are by perturbation theory, on k-points that our DFT code refines. The ions' harmonic response, the stiffness and the Berry phases are by finite differences on the k-point (¼, ¼, ¼).", "definitions": "Permittivities are relative and at fixed strain, stiffnesses are at fixed field, and piezoelectric constants are the proper ones. All are those of one domain, with no part from moving walls, hopping defects or a change of phase. Axes 1, 2 and 3 are x, y and z, which lie along or near each cell's a, b and c. In the polar phase a is the long axis, and c points along the polarisation as counted from the fluorite structure. The tetragonal phase has a cell like the fluorite's, and its fourfold axis is that of its largest shift, which is usually a. d33f is along the normal of the film, with the plane across it clamped. A mean is a third of the trace. Stiffnesses are the slopes of the stress in the strained state, and C13 is that of σ3. The effective polar frequency is that at which one vibration with all the Born charges' strength would give the ions' part of the permittivity. The shifts are means along axis 3, for a field or a strain along it, and linearity is tested only there. Coordinations are Hoppe's effective ones.", "known_errors": ["Mean errors of r²SCAN+rVV10 against measurements at room temperature, with marks that were set beforehand: monoclinic and polar fluorites' static permittivity, 17% on 4 values (mark 25%); bulk yttria-stabilised zirconia's static permittivity, 21% on 4 values (mark 20%) and 44% on 1 change with doping, which misses; doped tetragonal and cubic films' static permittivity, 41% on 6 values (mark 25%), which misses; yttria-stabilised zirconia's optical permittivity, 9% on 1 value (mark 10%).", "For HfO2 and its alloys alone, the sizes were off by these amounts: static permittivity −31 to +145% (8 values).", "For ZrO2 and its alloys alone, the sizes were off by these amounts: static permittivity −11 to +27% (6 values); optical permittivity +9% (1 value).", "Laboratories differ by up to about half on these permittivities. Stiffnesses, piezoelectric constants, strained films and uncompensated vacancies weren't checked against measurements.", "Against denser k-meshes, in one or two doped cells, the semilocal permittivities, stiffnesses and e33 moved by 0.2% at most, and the shears' e by under 2%, but the one k-point splits tetragonal HfO2's two equal principal values by up to 6%.", "In 16 polar cells VASP, along our DFT code's patterns of shifts, differed on average by 2.9% in the ions' part of ε33, 3.7% in e33 and 0.6% in C33.", "In 3 doped hafnias, the standard deviation between two or three quasi-random arrangements was 0 to 2% in the monoclinic phase's mean static permittivity, 1 to 5% in the polar one's, 18 to 39% in the tetragonal one's and 7 to 43% in e33.", "In 5 doped zirconias, the standard deviation between two or three quasi-random arrangements was 0 to 1% in the monoclinic phase's mean static permittivity, 1 to 10% in the polar one's, 2 to 7% in the tetragonal one's and 3 to 32% in e33."], "doubts": ["Some of these results are doubtful; see the notes after them."], "phases": {"polar orthorhombic (Pca2₁)": {"mean_static_permittivity": {"r²SCAN+rVV10": 22.7, "r²SCAN": 23.7, "PBEsol": 24.1, "LDA": 22.5}, "static_permittivity_normal_to_the_film": {"r²SCAN+rVV10": 22.4, "r²SCAN": 23.1, "PBEsol": 23.7, "LDA": 22.3}, "static_permittivity_11_22_33": {"r²SCAN+rVV10": [19.6, 24.2, 24.3], "r²SCAN": [20.0, 25.4, 25.6], "PBEsol": [20.9, 26.2, 25.2], "LDA": [19.8, 24.4, 23.3]}, "mean_optical_permittivity": {"r²SCAN+rVV10": 4.88, "r²SCAN": 4.85, "PBEsol": 5.32, "LDA": 5.32}, "e33_C_per_m2": {"r²SCAN+rVV10": -1.82, "r²SCAN": -1.84, "PBEsol": -1.71, "LDA": -1.79}, "e31_C_per_m2": {"r²SCAN+rVV10": -2.18, "r²SCAN": -2.72, "PBEsol": -2.05, "LDA": -1.57}, "e32_C_per_m2": {"r²SCAN+rVV10": -1.82, "r²SCAN": -1.94, "PBEsol": -1.73, "LDA": -1.61}, "e15_C_per_m2": {"r²SCAN+rVV10": -0.34, "r²SCAN": -0.44, "PBEsol": -0.32, "LDA": -0.23}, "e24_C_per_m2": {"r²SCAN+rVV10": 0.58, "r²SCAN": 0.56, "PBEsol": 0.63, "LDA": 0.66}, "d33f_pm_per_V": {"r²SCAN+rVV10": -2.54, "r²SCAN": -3.09, "PBEsol": -2.39, "LDA": -1.93}, "C11_C22_C33_GPa": {"r²SCAN+rVV10": [357, 397, 382], "r²SCAN": [314, 391, 381], "PBEsol": [347, 380, 368], "LDA": [396, 401, 382]}, "C23_C13_C12_GPa": {"r²SCAN+rVV10": [125, 96, 138], "r²SCAN": [120, 78, 119], "PBEsol": [123, 99, 137], "LDA": [133, 120, 161]}, "C44_C55_C66_GPa": {"r²SCAN+rVV10": [93, 88, 131], "r²SCAN": [90, 79, 124], "PBEsol": [86, 82, 124], "LDA": [91, 93, 135]}, "gap_eV": {"r²SCAN+rVV10": 4.32, "r²SCAN": 4.31, "PBEsol": 3.64, "LDA": 3.7, "HSE06": 5.42}, "lattice_constants_A": {"r²SCAN+rVV10": [5.257, 5.034, 5.062], "r²SCAN": [5.277, 5.045, 5.078], "PBEsol": [5.25, 5.031, 5.057], "LDA": [5.202, 4.994, 5.014]}, "what_explains_them_in_r²SCAN+rVV10": {"volume_per_cation_site_A3": 33.49, "density_g_per_cm3": 8.223, "by_element": {"Sn": {"coordination": 6.5, "bond_A": 2.115, "bader_charge_e": 2.6, "mean_born_charge_e": 4.58, "shift_against_O_pm_per_MV_per_cm": 0.88, "shift_against_O_pm_per_percent_of_strain": -1.79}, "Hf": {"coordination": 6.8, "bond_A": 2.132, "bader_charge_e": 2.73, "mean_born_charge_e": 5.23, "shift_against_O_pm_per_MV_per_cm": 0.76, "shift_against_O_pm_per_percent_of_strain": -1.17}, "Zr": {"coordination": 6.8, "bond_A": 2.145, "bader_charge_e": 2.69, "mean_born_charge_e": 5.32, "shift_against_O_pm_per_MV_per_cm": 0.81, "shift_against_O_pm_per_percent_of_strain": -1.24}, "O": {"coordination": 3.4, "bond_A": 2.136, "bader_charge_e": -1.35, "mean_born_charge_e": -2.62}}, "mean_stress_in_the_plane_GPa": -0.2, "anions'_mean_polar_shift_A": 0.281, "effective_polar_frequency_per_cm": 308, "ions'_part_of_the_permittivity_33": {"linear": 19.5, "between fields of ±1 MV/cm": 19.5}, "with_the_ions_clamped": {"e33_C_per_m2": 0.62, "C33_GPa": 438}, "ions'_part_of_e33_C_per_m2": {"linear": -2.44, "between strains of ±0.5%": -2.45}}}, "tetragonal (P4₂/nmc)": {"orientation": "It has its fourfold axis at about 55° to the film's normal.", "mean_static_permittivity": {"r²SCAN+rVV10": 68.6, "r²SCAN": 59.0, "PBEsol": 71.4, "LDA": 55.6}, "static_permittivity_normal_to_the_film": {"r²SCAN+rVV10": 78.6, "r²SCAN": 61.5, "PBEsol": 79.9, "LDA": 60.1}, "static_permittivity's_principal_values": {"r²SCAN+rVV10": [17.5, 79.0, 109.2], "r²SCAN": [17.8, 76.9, 82.4], "PBEsol": [19.4, 81.9, 113.0], "LDA": [29.4, 64.5, 72.9]}, "mean_optical_permittivity": {"r²SCAN+rVV10": 4.89, "r²SCAN": 4.84, "PBEsol": 5.35, "LDA": 5.38}, "gap_eV": {"r²SCAN+rVV10": 4.69, "r²SCAN": 4.65, "PBEsol": 4.02, "LDA": 4.01, "HSE06": 5.79}, "lattice_constants_A": {"r²SCAN+rVV10": [5.218, 5.063, 5.067], "r²SCAN": [5.251, 5.079, 5.086], "PBEsol": [5.2, 5.057, 5.06], "LDA": [5.134, 5.017, 5.021]}, "share_of_Hf_and_Zr_with_eight_bonds_of_those_that_vacancies_allow": {"r²SCAN+rVV10": 1.0, "r²SCAN": 0.8, "PBEsol": 1.0, "LDA": 1.0}, "what_explains_them_in_r²SCAN+rVV10": {"angles_deg": [89.7, 90.4, 90.1], "volume_per_cation_site_A3": 33.47, "density_g_per_cm3": 8.229, "by_element": {"Sn": {"coordination": 5.6, "bond_A": 2.061, "bader_charge_e": 2.59, "mean_born_charge_e": 4.4, "shift_against_O_pm_per_MV_per_cm": 2.7}, "Hf": {"coordination": 6.4, "bond_A": 2.131, "bader_charge_e": 2.74, "mean_born_charge_e": 5.3, "shift_against_O_pm_per_MV_per_cm": 3.87}, "Zr": {"coordination": 6.5, "bond_A": 2.149, "bader_charge_e": 2.7, "mean_born_charge_e": 5.38, "shift_against_O_pm_per_MV_per_cm": 3.61}, "O": {"coordination": 3.2, "bond_A": 2.135, "bader_charge_e": -1.35, "mean_born_charge_e": -2.64}}, "mean_stress_in_the_plane_GPa": 0.0, "anions'_mean_tetragonal_shift_along_a_b_c_A": [0.29, 0.01, 0.02], "effective_polar_frequency_per_cm": 163, "ions'_part_of_the_permittivity_33": {"linear": 89.3, "between fields of ±1 MV/cm": 88.0}}}, "monoclinic (P2₁/c)": {"orientation": "It has its long axis (when stress-free) at about 55° to the film's normal, its twofold axis at about 55° to the film's normal and the normal within its acute angle.", "mean_static_permittivity": {"r²SCAN+rVV10": 24.9, "r²SCAN": 25.5, "PBEsol": 25.1, "LDA": 23.4}, "static_permittivity_normal_to_the_film": {"r²SCAN+rVV10": 21.1, "r²SCAN": 21.4, "PBEsol": 21.8, "LDA": 20.8}, "static_permittivity's_principal_values": {"r²SCAN+rVV10": [15.8, 23.1, 35.8], "r²SCAN": [16.1, 23.8, 36.6], "PBEsol": [16.6, 23.7, 34.9], "LDA": [16.0, 22.3, 32.1]}, "mean_optical_permittivity": {"r²SCAN+rVV10": 4.68, "r²SCAN": 4.66, "PBEsol": 5.1, "LDA": 5.1}, "gap_eV": {"r²SCAN+rVV10": 4.57, "r²SCAN": 4.53, "PBEsol": 3.85, "LDA": 3.93, "HSE06": 5.67}, "lattice_constants_A": {"r²SCAN+rVV10": [5.066, 5.179, 5.4], "r²SCAN": [5.079, 5.191, 5.422], "PBEsol": [5.065, 5.175, 5.397], "LDA": [5.025, 5.137, 5.343]}, "what_explains_them_in_r²SCAN+rVV10": {"angles_deg": [84.9, 88.4, 90.5], "volume_per_cation_site_A3": 35.26, "density_g_per_cm3": 7.81, "by_element": {"Sn": {"coordination": 5.9, "bond_A": 2.072, "bader_charge_e": 2.6, "mean_born_charge_e": 4.44, "shift_against_O_pm_per_MV_per_cm": 0.42}, "Hf": {"coordination": 6.2, "bond_A": 2.116, "bader_charge_e": 2.73, "mean_born_charge_e": 5.23, "shift_against_O_pm_per_MV_per_cm": 0.51}, "Zr": {"coordination": 6.2, "bond_A": 2.125, "bader_charge_e": 2.69, "mean_born_charge_e": 5.3, "shift_against_O_pm_per_MV_per_cm": 0.52}, "O": {"coordination": 3.2, "bond_A": 2.121, "bader_charge_e": -1.35, "mean_born_charge_e": -2.61}}, "mean_stress_in_the_plane_GPa": 2.5, "effective_polar_frequency_per_cm": 285, "ions'_part_of_the_permittivity_33": {"linear": 12.7, "between fields of ±1 MV/cm": 12.7}}}}, "r²SCAN+rVV10_structure_of_the_polar_phase": {"cell_A": [[10.513, -0.004, -0.004], [0.004, 10.069, -0.004], [0.004, -0.004, 10.125]], "fractional_positions": {"Sn": "0.9806 0.9937 0.9949; 0.7689 0.4935 0.7441", "Hf": "0.9838 0.9906 0.5011; 0.0177 0.7601 0.2506; 0.9857 0.4917 0.4981; 0.0163 0.2599 0.7489; 0.7334 0.7592 0.4993; 0.7344 0.2590 0.5009; 0.5152 0.7564 0.7488; 0.5163 0.7579 0.2501; 0.4838 0.4902 0.0006; 0.4836 0.4923 0.5006; 0.5153 0.2599 0.7516; 0.2665 0.9898 0.2502; 0.2345 0.7587 0.0021; 0.2341 0.7595 0.5008; 0.2342 0.2564 0.9993", "Zr": "0.0147 0.7588 0.7502; 0.9845 0.4908 0.0012; 0.0159 0.2559 0.2503; 0.7635 0.9922 0.7492; 0.7669 0.9910 0.2504; 0.7345 0.7559 0.0000; 0.7663 0.4916 0.2523; 0.7337 0.2605 0.0003; 0.4852 0.9904 0.0004; 0.4844 0.9915 0.5010; 0.5156 0.2586 0.2516; 0.2655 0.9916 0.7522; 0.2654 0.4923 0.7508; 0.2655 0.4917 0.2498; 0.2345 0.2578 0.5002", "O": "0.8660 0.8578 0.8748; 0.8825 0.8547 0.6236; 0.8674 0.8533 0.3746; 0.8882 0.8567 0.1238; 0.9326 0.5898 0.8185; 0.8172 0.5902 0.5651; 0.9363 0.5893 0.3188; 0.8165 0.5893 0.0706; 0.8640 0.3572 0.8724; 0.8836 0.3564 0.6241; 0.8671 0.3543 0.3759; 0.8840 0.3547 0.1246; 0.9336 0.0918 0.8166; 0.8158 0.0893 0.5673; 0.9355 0.0875 0.3211; 0.8169 0.0892 0.0684; 0.6149 0.8901 0.8735; 0.6327 0.8936 0.6242; 0.6165 0.8936 0.3747; 0.6351 0.8918 0.1250; 0.6835 0.6577 0.8167; 0.5667 0.6603 0.5685; 0.6844 0.6613 0.3194; 0.5658 0.6584 0.0706; 0.6123 0.3920 0.8778; 0.6354 0.3961 0.6292; 0.6167 0.3942 0.3788; 0.6331 0.3953 0.1268; 0.6819 0.1596 0.8190; 0.5664 0.1629 0.5696; 0.6857 0.1609 0.3205; 0.5677 0.1586 0.0712; 0.3653 0.8536 0.8752; 0.3830 0.8538 0.6252; 0.3664 0.8543 0.3749; 0.3852 0.8542 0.1255; 0.4338 0.5893 0.8201; 0.3170 0.5904 0.5688; 0.4354 0.5892 0.3198; 0.3162 0.5890 0.0686; 0.3651 0.3545 0.8750; 0.3853 0.3562 0.6252; 0.3667 0.3565 0.3754; 0.3840 0.3542 0.1239; 0.4340 0.0897 0.8192; 0.3161 0.0888 0.5695; 0.4345 0.0885 0.3191; 0.3164 0.0885 0.0694; 0.1144 0.8960 0.8804; 0.1329 0.8945 0.6266; 0.1169 0.8950 0.3774; 0.1382 0.8902 0.1290; 0.1829 0.6620 0.8209; 0.0676 0.6597 0.5687; 0.1848 0.6611 0.3207; 0.0674 0.6586 0.0713; 0.1155 0.3935 0.8746; 0.1329 0.3949 0.6240; 0.1162 0.3940 0.3743; 0.1347 0.3899 0.1240; 0.1838 0.1618 0.8180; 0.0651 0.1601 0.5695; 0.1851 0.1591 0.3189; 0.0672 0.1567 0.0673"}}, "notes_on_the_results": {"doubts": ["In every method the monoclinic cell lies 25 to 32% of the way from the pure phase to the polar phase or the tetragonal phase, so its permittivity can be far from an undistorted one's."]}, "run_times": ["one phase's search with PET-MAD, and its r²SCAN+rVV10 relaxations in our DFT code, 6 runs (96 atoms): 169 to 606 s each on 8 vCPUs (AMD EPYC).", "one phase's r²SCAN+rVV10 relaxations in our DFT code as a clamped film, with starts and steps from PET-MAD, 3 runs (96 atoms): 298 to 850 s each on 8 vCPUs (Intel Xeon).", "r²SCAN+rVV10 relaxations and responses to fields and strains, for 3 phases, in our DFT code (96 atoms): 3,354 s on 16 vCPUs (AMD EPYC).", "the phases relaxed again in r²SCAN, in our DFT code, with steps from PET-MAD (96 atoms): 282 s on 8 vCPUs (AMD EPYC).", "r²SCAN relaxations and responses to fields and strains, for 3 phases, in our DFT code (96 atoms): 3,843 s on 16 vCPUs (Intel Xeon).", "the phases relaxed again in PBEsol, in our DFT code, with steps from PET-MAD (96 atoms): 242 s on 8 vCPUs (Intel Xeon).", "PBEsol relaxations and responses to fields and strains, for 3 phases, in our DFT code (96 atoms): 1,761 s on 16 vCPUs (Intel Xeon).", "the phases relaxed again in LDA, in our DFT code, with steps from PET-MAD (96 atoms): 244 s on 8 vCPUs (Intel Xeon).", "LDA relaxations and responses to fields and strains, for 3 phases, in our DFT code (96 atoms): 1,515 s on 16 vCPUs (AMD EPYC).", "HSE06 single points in our DFT code, with a search for lower electronic states (96 atoms): 29 s on one H100."]}